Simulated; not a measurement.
{"formula": "Sc3RuRh2Ga3", "space_group": "P-62m", "property": "plasma frequency and Fermi velocity", "method": {"name": "r²SCAN", "program": "The DFT code and BoltzTraP2 26.3.1", "known_error": "In our tests on 28 metals, its plasma frequencies missed the measured ones by 13% in the median and were mostly too high, most of all in the magnets Fe and FeSn, at 1.7 and 2.6 times the measured."}, "notes": ["BoltzTraP2 interpolated the bands from 1885 irreducible k-points. The sums over the Fermi surface are at 300 K, without spin–orbit coupling. The plasma frequency is Drude's, unscreened. All electrons are taken to have one mean free path λ, which isn't calculated. Correlations that make electrons heavier are left out."], "structure": {"cell": {"a": 7.268, "c": 3.244}, "sites": [["Sc", "3f", 0.3895, 0, 0], ["Ru", "1a", 0, 0, 0], ["Rh", "2d", "1/3", "2/3", 0.5], ["Ga", "3g", 0.724, 0, 0.5]], "relaxed_in": "r²SCAN", "starting_structure": "a calculated one from the Open Quantum Materials Database"}, "values": {"plasma_frequency_eV": 3.47, "rms_fermi_velocity_1e5_m_per_s": 3.14, "resistivity_times_mean_free_path_1e-16_ohm_m2": 14.4, "lowest_plasma_frequency_eV": 3.14, "highest_plasma_frequency_eV": 4.04, "resistivity_times_mean_free_path_along_best_axis_1e-16_ohm_m2": 12.4, "resistivity_times_mean_free_path_along_worst_axis_1e-16_ohm_m2": 15.6}, "ground_state": {"method": "r²SCAN", "program": "dft", "energy_above_hull_meV_per_atom": 41, "magnetic_order": "none"}, "notes_on_the_results": {"notes": ["The plasma frequency is 3.14 eV in the ab plane and 4.04 along c, with a root mean square of 3.47. On their own k-mesh, these sums have 0.77 states per eV and atom at the Fermi level.", "The resistivity times λ is 15.6 × 10⁻¹⁶ Ω m² in the ab plane and 12.4 along c, with a harmonic mean of 14.4."]}, "run_times": {"this_property": ["r²SCAN single point with band energies, 2 runs (9 atoms, 432 k-points): 37 s (bands at 64 k-points) and 52 s (bands at 132 k-points) on 4 vCPUs (Intel Xeon).", "r²SCAN single point with band energies, 8 runs (9 atoms, 432 k-points): from 13 s (bands at 315 k-points) to 32 s (bands at 943 k-points) on 16 vCPUs (AMD EPYC), summing to 2.9 min.", "BoltzTraP2, band interpolation and Boltzmann transport, 5 runs (9 atoms, 6 bands): from 4 s (64 irreducible k-points) to 44 s (1,885 irreducible k-points) on 4 vCPUs (AMD EPYC), summing to 72 s.", "Together these used 56 vCPU-minutes."]}}